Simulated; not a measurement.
{"formula": "AgTi3S6", "space_group": "R-3", "property": "orbital make-up of the electronic states", "method": {"name": "r²SCAN, with Löwdin's projections of the states", "program": "our DFT code", "known_error": "In our tests on 61 crystals, our DFT code and VASP agreed within 0.05 eV on a centre and 1 point on a share nine times in ten, but another choice of orbitals often changes a share by 10 to 60% of itself, and typically moves a centre by 0.1 eV, or by 0.3 for an early metal's d and 0.7 for a metal's p."}, "notes": ["Our DFT code projects the states on free atoms' orbitals, made orthogonal by Löwdin's method, and our own script averages over energy, so counts and shares are approximate.", "A shell's centre is the mean energy of the middle 80% of its filled states, over all its element's atoms, and its marks are the means around their 10% and 90% points. Its count includes its share of the bonds, so a formally empty shell has one too.", "Energies are from the Fermi level, and states are counted down to −12 eV, or −17 for Ti 3d and S 3p. A shell may have gaps between its marks, so its centre is a mean and needn't be a level. Weight in a distant band can pull a mark far out, and the centre too.", "Densities of states are of both spins, and are converged to about 5%, except beside narrow peaks and in dips. Those at the Fermi level are averaged over about 0.1 eV, so beside a steep edge they take in its tail.", "The rest of the states lies in shells that aren't named, such as most elements' outer s, or in no orbital, as between the atoms. Most metals' empty p shells aren't projected on, so their neighbours' counts and shares take in part of that weight."], "values": {"filled_shells": {"Ag 4d": {"electrons_per_atom": 9.7, "centre_eV": -4.25, "lower_mark_eV": -5.6, "upper_mark_eV": -2.3}, "Ti 3d": {"electrons_per_atom": 2.7, "centre_eV": -3.64, "lower_mark_eV": null, "upper_mark_eV": -0.9}, "S 3p": {"electrons_per_atom": 4.6, "centre_eV": -3.78, "lower_mark_eV": -5.7, "upper_mark_eV": -1.8}}, "states_at_the_fermi_level_per_eV_per_atom": 0.42, "mean_states_per_eV_per_atom_in_ranges_from_the_fermi_level": {"−1.5 to 0 eV": 0.2, "−0.3 to 0 eV": 0.29, "0 to 0.3 eV": 0.65, "0 to 1.5 eV": 0.99}, "shares_at_the_fermi_level_percent": {"Ti 3d": 77, "S 3p": 16, "Ag 4d": 2, "the rest": 6}, "states_at_the_fermi_level_per_eV_per_atom_of_its_element": {"Ag 4d": 0.068, "Ti 3d": 1.07, "S 3p": 0.11}}, "structure": {"cell": {"a": 5.951, "c": 19.178}, "sites": [["Ag", "3a", 0, 0, 0], ["Ti", "3b", 0, 0, 0.5], ["Ti", "6c", 0, 0, 0.1678], ["S", "18f", 0.0004, 0.3368, 0.0926]], "relaxed_in": "r²SCAN", "starting_structure": "a calculated one from the Materials Project"}, "ground_state": {"method": "r²SCAN", "program": "our DFT code", "energy_above_hull_meV_per_atom": 1, "magnetic_order": "none"}, "notes_on_the_results": {"notes": ["Part of Ti 3d lies far down, among the s bands, which pull its lower mark down to −8.5 eV, so that isn't given as a value.", "Within 1.5 eV of the Fermi level the density of states, per eV and atom and averaged over about 0.1 eV, is highest (1.83) at +1.20 eV. Within 1.5 eV of the Fermi level it is lowest (0.004) at −0.60 eV."]}, "run_times": {"this_property": ["Our DFT code, r²SCAN single point with density of states (10 atoms, 7×7×7 k-mesh, 13×13×13 k-mesh for the density of states): 25 s on 16 vCPUs (AMD EPYC)."]}}